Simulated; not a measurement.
{"formula": "BeSnAsP", "space_group": "I2_12_12_1", "property": "Raman spectrum", "method": {"name": "harmonic modes at Γ, from force constants, Born charges and Raman tensors by perturbation theory in r²SCAN, with Placzek's formula for a powder's areas at 532 nm and 300 K, off resonance", "program": "The DFT code, with our own scripts for the modes, their symmetries and their areas", "known_error": "In our tests on 40 insulators, half of 110 measured Raman lines were met within 1.4%, and nine in ten within 7%; the line of largest area was the one that is measured strongest in 8 of 10 crystals (whose spectra we took from memory), and no efficiency was set against a measured one."}, "notes": ["Strongest means of largest area. Widths aren't calculated, and a narrow line may stand taller.", "Only a few kinds of bond are examined in naming a mode's motion, so it may also stretch others.", "The values leave out spin–orbit coupling."], "caution": "Some of these results are doubtful; see the notes after them.", "structure": {"cell": {"a": 5.509, "b": 5.508, "c": 11.087}, "sites": [["Be", "4c", 0, 0.25, 0.1321], ["Sn", "4c", 0, 0.25, 0.6268], ["As", "4b", 0.25, 0.443, 0], ["P", "4a", 0.2026, 0, 0.25]], "relaxed_in": "r²SCAN", "starting_structure": "a calculated one from the Open Quantum Materials Database"}, "values": {"lines_allowed_by_symmetry": 21, "strongest_line_cm-1": 214, "strongest_line_percent_of_area": 32, "strongest_line_efficiency_1e-9_per_cm_per_sr": 10000, "total_efficiency_1e-9_per_cm_per_sr": 32000, "lines": [{"frequency_cm-1": 93, "symmetry": "B3", "area_percent_of_strongest": "<1", "kinetic_energy_and_motion": "Sn 69%, As 21%"}, {"frequency_cm-1": 95, "symmetry": "B2", "area_percent_of_strongest": "<1", "kinetic_energy_and_motion": "Sn 74%"}, {"frequency_cm-1": 123, "symmetry": "A", "area_percent_of_strongest": 10, "kinetic_energy_and_motion": "Sn 71%, As 23%"}, {"frequency_cm-1": 136, "symmetry": "B1", "area_percent_of_strongest": 35, "kinetic_energy_and_motion": "As 57%, Sn 27%"}, {"frequency_cm-1": 145, "symmetry": "B3", "area_percent_of_strongest": 7, "kinetic_energy_and_motion": "As 78%, Sn 16%"}, {"frequency_cm-1": 199, "symmetry": "B2", "area_percent_of_strongest": 7, "kinetic_energy_and_motion": "P 67%, Be 17%, Sn 16%"}, {"frequency_cm-1": 214, "symmetry": "A", "area_percent_of_strongest": 100, "kinetic_energy_and_motion": "As 75%, Sn 20%"}, {"frequency_cm-1": 217, "symmetry": "B1", "area_percent_of_strongest": 27, "kinetic_energy_and_motion": "As 78%, Sn 15%"}, {"frequency_cm-1": 235, "symmetry": "B2", "area_percent_of_strongest": 2, "kinetic_energy_and_motion": "As 51%, Sn 45%"}, {"frequency_cm-1": 238, "symmetry": "B3", "area_percent_of_strongest": 5, "kinetic_energy_and_motion": "As 60%, Sn 40%"}, {"frequency_cm-1": 277, "symmetry": "B1", "area_percent_of_strongest": 6, "kinetic_energy_and_motion": "P 66%, As 28%"}, {"frequency_cm-1": 295, "symmetry": "B3", "area_percent_of_strongest": "<1", "kinetic_energy_and_motion": "P 65%, Sn 25%"}, {"frequency_cm-1": 320, "symmetry": "A", "area_percent_of_strongest": 28, "kinetic_energy_and_motion": "P 87%"}, {"frequency_cm-1": 324, "symmetry": "B2", "area_percent_of_strongest": 11, "kinetic_energy_and_motion": "P 85%"}, {"frequency_cm-1": 332, "symmetry": "B1", "area_percent_of_strongest": 18, "kinetic_energy_and_motion": "P 91%"}, {"frequency_cm-1": 457, "symmetry": "B2", "area_percent_of_strongest": 14, "kinetic_energy_and_motion": "Be 97%; stretches Be–As"}, {"frequency_cm-1": 460, "symmetry": "B3", "area_percent_of_strongest": 1, "kinetic_energy_and_motion": "Be 94%; stretches Be–As"}, {"frequency_cm-1": 511, "symmetry": "B3", "area_percent_of_strongest": 18, "kinetic_energy_and_motion": "Be 87%; stretches Be–P"}, {"frequency_cm-1": 523, "symmetry": "B2", "area_percent_of_strongest": 11, "kinetic_energy_and_motion": "Be 80%, P 20%; stretches Be–P"}, {"frequency_cm-1": 534, "symmetry": "A", "area_percent_of_strongest": 9, "kinetic_energy_and_motion": "Be 95%; stretches Be–As and Be–P"}, {"frequency_cm-1": 542, "symmetry": "B1", "area_percent_of_strongest": 5, "kinetic_energy_and_motion": "Be 81%, P 15%; stretches Be–P and Be–As"}], "optical_modes_by_where_symmetry_allows_them": {"Raman": "4A", "Raman and infrared": "5B1 + 6B2 + 6B3"}, "mean_electronic_permittivity": 10.64}, "ground_state": {"method": "r²SCAN", "program": "dft", "energy_above_hull_meV_per_atom": 8, "magnetic_order": "none"}, "notes_on_the_results": {"notes": ["In the vibration at 214 cm⁻¹, with the largest move of an atom taken as 0.1 Å, the first-order changes of length include +0.02 Å for Be–P (2.20 Å long), +0.04 Å for Be–As (2.27 Å long) and −0.09 Å for Sn–As (2.59 Å long).", "With a least direct gap of only 1.18 eV in r²SCAN, the Raman strengths are rough, and in our test a gap of 1.2 eV gave ZnO the wrong strongest line. They grow fast as a gap narrows, so any error in the gap shows in them, and a laser of 2.33 eV that is near the real gap, or above it, gives other strengths, by resonance.", "Polar modes are given at their transverse frequencies, with only the Raman area that is scattered within about 15 cm⁻¹ of those. Their longitudinal and oblique waves scatter at other frequencies, up to 560 cm⁻¹, and are left out of the lines, the total and the shares.", "A separate calculation of its harmonic spectrum, by frozen waves, found no imaginary mode at its own wavevectors.", "The remaining notes are on the crystal's structure and ground state.", "At its size, the gap in r²SCAN is typically 20 to 40% too narrow, by our tests, and can be under half the real one."]}, "run_times": {"this_property": ["r²SCAN DFPT Γ-point phonons, permittivity and Born charges with their ground state (8 atoms, 128 k-points, 432-point k-mesh for the density and further k-points of its own for the field's response): 3.2 min on 16 vCPUs (AMD EPYC).", "r²SCAN DFPT Raman tensors and χ⁽²⁾ with their ground state (8 atoms, 4×4×4 k-mesh, 11×11×11 k-mesh for the density and further k-points of its own for the field's response): 3.2 min on 16 vCPUs (AMD EPYC).", "Together these used 1.7 vCPU-hours."]}}